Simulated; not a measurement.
{"property": "adsorption energy", "adsorbate": "Cl2", "adsorbate_name": "chlorine", "adsorbate_formula": "Cl2", "surface": "bare bixbyite In₂O₃(111)", "series": ["Adsorption of chlorinating gases on bare bixbyite In₂O₃(111), changing the gas", "Adsorption of Cl2 on bare oxides, changing the oxide", "Adsorption of Cl2 on bixbyite In₂O₃(111), changing how the surface is ended"], "definition": "The energy of the slab with one adsorbate, less those of the relaxed clean slab and the free adsorbate, so that a negative one means binding. It has no zero-point, thermal or spin–orbit term.", "method": "Plane-wave PAW DFT, with a dipole correction and Gaussian smearing of 0.01 eV, extrapolated to none. r²SCAN+rVV10 relaxed the slabs at a cutoff of 570 eV with the Γ point. rev-vdW-DF2, RPBE-D3, HSE06-D3 and ωB97M-V are self-consistent single points on those structures, at 510 eV (570 for ωB97M-V). D3 is the dftd3 library's, with zero damping for RPBE and Becke–Johnson damping for HSE06. The free adsorbate is in a box, at Γ. The DFT code's cutoffs are the middle of a smooth edge, and its single points have its search for lower electronic states. The slab's runs have no spin, and that with the adsorbate was tested for a magnetic state.", "slab": "The slab was cut from the bulk crystal, with 3 trilayers, of which the lowest is held. Its back is bare and relaxed. Its cell has 72 O and 48 In, and one adsorbate on one side, which is 0.56 per nm².", "search": "The learned potential PET-MAD with D3 proposed poses from 80 starts and 24 further moves, and a second search proposed other sites for a product. DFT took a few steps in 13 trials, and went on to relax 7. The search was for the whole molecule, and didn't look for its reactions, whose products may lie much lower. Starts were put in contact, so a barrier may lie between the gas and a structure here.", "known_errors": "Against 25 measured energies of small molecules on bare MgO, TiO₂ and ZnO, r²SCAN+rVV10 passed our check. It missed them by 0.12 eV on average (20% of their mean), always binding too strongly, and changes between like cases by 0.08 eV (23%). The other methods' errors in the energies were 9% in rev-vdW-DF2, 17% in RPBE-D3, 24% in HSE06-D3 and 19% in ωB97M-V. None of those adsorbates had Cl, so this case counts as unchecked. In 76 adsorptions of molecules on silicon and, less often, its oxide and nitride, mostly weak ones, the mean differences from our values corrected to CCSD(T) were 8% (0.05 eV) for r²SCAN+rVV10, 10% for rev-vdW-DF2, 12% for ωB97M-V, 15% for RPBE-D3 and 17% for HSE06-D3. In 70 random cases, two searches that were at least as thorough as this one differed by over 0.05 eV in five (by up to 1.2 eV, or about 50%), and in a sixth only one of them found a minimum with the molecule whole. So a lower structure is missed in a few per cent or more. In 25 cases, 1.3 to 2 times the area moved the energy by 0.02 eV on average (1%), and 0.19 at most. In 27 cases on nine crystalline faces, a slab half as thick again moved it by 0.01 eV on average (1%) and 0.08 at most, but on rutile TiO₂(110) the thickness moved it by up to 0.3 eV (12%).", "adsorption_energy_eV": {"r²SCAN+rVV10": -0.67, "rev-vdW-DF2": -0.55, "RPBE-D3": -0.48, "HSE06-D3": -0.54, "ωB97M-V": -0.47}, "agreement": "The 5 functionals agree on the sign. They span 0.20 eV, or 30% of r²SCAN+rVV10's value.", "lower_product_from_another_start": {"about": "So in r²SCAN+rVV10 the whole adsorbate is at best metastable. The barrier to this wasn't calculated and may be high, and other products may lie lower.", "binding": "It is split into Cl (bonded to the surface's O) and Cl (bonded to the surface's In). Within the adsorbate 1 Cl–Cl bond opened.", "energy_from_the_same_zero_eV": {"r²SCAN+rVV10": -2.07, "rev-vdW-DF2": -1.69, "RPBE-D3": -1.6, "HSE06-D3": -2.04, "ωB97M-V": -2.09}}, "log10_of_the_desorption_rate_per_s": {"about": "Only an estimate, which takes the binding energy for the barrier. Its prefactor of 1e15 per second is assumed, and could be off by two or three powers of ten. Each 0.1 eV of error in the energy is about another, and r²SCAN+rVV10 mostly binds too strongly, so the true rate is probably higher, and may lie outside the range. A reaction may come first.", "150 °C": {"r²SCAN+rVV10": 7, "range_over_the_functionals": [7, 9]}, "300 °C": {"r²SCAN+rVV10": 9, "range_over_the_functionals": [9, 11]}}, "in_r²SCAN+rVV10": {"geometry": {"about": "A bond here is a distance within 0.4 Å of the sum of two covalent radii, or 0.3 Å with H.", "binding": "1 of its Cl is bonded to 1 In of the surface.", "bonds_to_the_surface": {"adsorbate Cl to surface In (which had bonds to 5 O)": {"ang": [2.72], "bond_index_ICOBI": [0.25]}}, "height_of_its_lowest_Cl_over_the_outermost_O_ang": 1.21, "its_most_changed_bonds_free_and_adsorbed_ang": {"Cl–Cl": [[1.99, 2.061]]}, "largest_move_in_the_slab_but_for_H_ang": {"O": 0.08}, "shortest_distance_to_its_periodic_images_ang": 12.37}, "parts_of_the_energy_eV": {"straining_the_slab": 0.05, "straining_the_adsorbate": 0.05, "joining_the_two_in_those_shapes": -0.77}, "rVV10's_term_within_the_whole_eV": -0.24, "bader_charges_e": {"net_on_the_adsorbate's_atoms": -0.09, "at_its_closest_bonds_before_and_after": {"adsorbate Cl": [0.0, 0.0], "surface In (which had bonds to 5 O)": [1.89, 1.91]}}, "dipole_of_the_free_adsorbate_debye": 0.0, "shift_of_the_vacuum_level_on_adsorption_eV": -0.05, "vibrations": {"about": "Harmonic and unscaled. The slab is fixed but for atoms bonded to the adsorbate (unless 6.5 or more times as heavy as their partner), so some modes are partly the slab's. The zero-point change is with all of it fixed. The adsorbed list has only modes with over 12% of their kinetic energy on the adsorbate. Modes against the surface are rough, and those under 100 cm⁻¹ aren't listed.", "free_per_cm": [554], "adsorbed_per_cm": [412, 190, 151, 117], "change_of_zero_point_energy_on_adsorption_eV": 0.02}, "other_relaxed_structures": [{"binding": "Its Cl is near enough to the surface's In for a long or partial bond.", "closest_bonds": ["adsorbate Cl to surface In (which had bonds to 5 O), 2.86 Å"], "energy_from_the_same_zero_eV": -0.65}], "structure": {"about": "In Å, from the slab's nearest atom, with z along the outward normal.", "cell_ang": [[14.324, 0.0, 0.0], [-7.162, 12.405, 0.0], [0.0, 0.0, 25.0]], "adsorbate": ["Cl -1.19 1.59 1.67", "Cl -2.31 3.22 2.25"], "nearest_atoms_of_the_slab": ["O 0.00 0.00 0.00", "In -1.74 0.87 -0.90", "O -0.32 2.43 -1.41", "O 1.58 3.22 0.45", "In -3.91 4.23 -0.63", "O -3.48 2.03 -1.00", "In 1.54 1.38 -0.66", "In 0.07 4.35 -0.50", "O -1.93 4.85 -1.15", "O -2.27 -1.27 -0.91"]}}, "orbital_levels_from_the_vacuum_eV": {"about": "A thin slab's edges differ from a thick crystal's, and may be those of either face. An empty level within 1.2 eV of the vacuum is left out.", "r²SCAN+rVV10": {"clean_slab_over_the_whole_zone": {"highest_filled": -6.5, "lowest_empty": -5.09}, "free_adsorbate": {"highest_filled": -7.58, "lowest_empty": -4.12}, "with_the_adsorbate_on_the_mesh": {"highest_filled": -6.46, "lowest_empty": -5.1, "shares_of_those_on_the_adsorbate": [0.0, 0.49]}}, "HSE06": {"clean_slab_over_the_whole_zone": {"highest_filled": -7.18, "lowest_empty": -4.79}, "free_adsorbate": {"highest_filled": -8.32, "lowest_empty": -3.57}, "with_the_adsorbate_on_the_mesh": {"highest_filled": -7.12, "lowest_empty": -4.72, "shares_of_those_on_the_adsorbate": [0.0, 0.13]}}}, "runs_below": "They are those on the slab with its adsorbate, and any that ran out of memory. The references' had like inputs, and are left out with their warnings. The first steps were stopped after six on purpose, which the DFT code can call a failure.", "run_times": ["search for poses with the learned potential PET-MAD-S 1.6.0 and D3 (122 atoms): 850 s on 16 vCPUs (AMD EPYC).", "r²SCAN+rVV10 first steps from several poses in the DFT code, 4 runs (122 atoms): 216 to 1,000 s each on 8 vCPUs (AMD EPYC, Intel Xeon).", "r²SCAN+rVV10 relaxation, 4 runs (122 atoms): 102 to 362 s each on 8 vCPUs (AMD EPYC, Intel Xeon).", "relaxations with a learned potential, and not DFT (122 atoms): 24 s on one shared H100.", "r²SCAN+rVV10 forces at displaced structures, for vibrations, in the DFT code (122 atoms): 1,621 s on 8 vCPUs (Intel Xeon).", "r²SCAN+rVV10 single point, 3 runs (122 atoms): 207 to 587 s each on 8 vCPUs (AMD EPYC, Intel Xeon).", "rev-vdW-DF2 and RPBE single points, 2 runs (122 atoms): 45 to 98 s each on 8 vCPUs (AMD EPYC, Intel Xeon).", "HSE06 single point, 2 runs (122 atoms): 477 to 510 s each on 8 vCPUs (AMD EPYC).", "ωB97M-V single point, 2 runs (122 atoms): 1,631 to 3,052 s each on 8 vCPUs (AMD EPYC, Intel Xeon)."]}